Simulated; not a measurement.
{"formula": "Mn2CoSn", "space_group": "Imm2", "property": "shifts of the vibrations at Γ with pressure", "method": {"name": "harmonic modes at Γ, from force constants by displacements in r²SCAN, in cells with 2% less and more volume, with the shape and atoms relaxed, in the same magnetic order", "program": "The DFT code, with our own scripts for the modes and their slopes", "known_error": "In our only test on a metal, Sb, the slope was nearly twice the measured one, while in 14 insulators without moments, half of 62 measured slopes, all under 10 cm⁻¹ per GPa, were met within 0.4."}, "notes": ["A Grüneisen parameter is −d ln ν/d ln V, and a slope is that times the frequency over the bulk modulus, both at zero pressure and 0 K.", "In our tests, two codes' Grüneisen parameters differed by up to 0.15 for lines above 170 cm⁻¹, and mostly by up to 0.4 for those from 90 to 150, and none under 90 was compared. For a line near 90 cm⁻¹ that pressure softens fast, they were −5.9 and −4.4.", "The k-points can move a metal's low modes far: in our tests a denser mesh raised one by half in one metal, and made a large imaginary one real in another.", "The values leave out spin–orbit coupling.", "The remaining notes are on the crystal's structure and ground state.", "r²SCAN puts the magnetic metals Cr, Fe and Co too low in energy beside many of their compounds, so one that has been made can seem unstable, most of all where that element is among its competing phases. r²SCAN puts grey tin, the reference for Sn, about 0.1 eV per atom too far below white tin, the metal (against the real difference in Mehl et al., arXiv:2010.07168). So a metal's formation energy can be about 0.1 eV too high for each Sn atom, as our fit to measured intermetallics also finds, with a wide scatter. That changes its energy above the hull only where elemental Sn is a competing phase.", "r²SCAN can give a metal moments that are too large, or that the real one lacks, and can choose the wrong order.", "r²SCAN's large moments on Mn made several metals' volumes over 5% too large in our tests."], "caution": "Some of these results are doubtful; see the notes after them.", "values": {"highest_mode_slope_cm-1_per_GPa": 4.1, "highest_mode_gruneisen_parameter": 1.65, "least_gruneisen_parameter_of_modes_from_50_cm-1": 1.4, "modes": [{"frequency_cm-1": 141, "symmetry": "B2", "allowed_in": "Raman and infrared", "gruneisen_parameter": 1.4, "slope_cm-1_per_GPa": 1.9, "kinetic_energy_and_motion": "Co 44%, Sn 32%, Mn 24%"}, {"frequency_cm-1": 144, "symmetry": "A1", "allowed_in": "Raman and infrared", "gruneisen_parameter": 1.4, "slope_cm-1_per_GPa": 2.0, "kinetic_energy_and_motion": "Mn 53%, Sn 42%"}, {"frequency_cm-1": 151, "symmetry": "B1", "allowed_in": "Raman and infrared", "gruneisen_parameter": 1.8, "slope_cm-1_per_GPa": 2.7, "kinetic_energy_and_motion": "Co 72%, Sn 23%"}, {"frequency_cm-1": 178, "symmetry": "B1", "allowed_in": "Raman and infrared", "gruneisen_parameter": 1.82, "slope_cm-1_per_GPa": 3.2, "kinetic_energy_and_motion": "Mn 78%"}, {"frequency_cm-1": 182, "symmetry": "B2", "allowed_in": "Raman and infrared", "gruneisen_parameter": 1.92, "slope_cm-1_per_GPa": 3.5, "kinetic_energy_and_motion": "Mn 64%, Co 35%"}, {"frequency_cm-1": 196, "symmetry": "A1", "allowed_in": "Raman and infrared", "gruneisen_parameter": 1.74, "slope_cm-1_per_GPa": 3.4, "kinetic_energy_and_motion": "Co 69%, Mn 31%"}, {"frequency_cm-1": 223, "symmetry": "B1", "allowed_in": "Raman and infrared", "gruneisen_parameter": 1.64, "slope_cm-1_per_GPa": 3.6, "kinetic_energy_and_motion": "Mn 79%, Sn 21%"}, {"frequency_cm-1": 244, "symmetry": "A1", "allowed_in": "Raman and infrared", "gruneisen_parameter": 1.83, "slope_cm-1_per_GPa": 4.4, "kinetic_energy_and_motion": "Mn 78%, Sn 17%"}, {"frequency_cm-1": 254, "symmetry": "B2", "allowed_in": "Raman and infrared", "gruneisen_parameter": 1.65, "slope_cm-1_per_GPa": 4.1, "kinetic_energy_and_motion": "Mn 73%, Sn 26%"}], "bulk_modulus_GPa": 101, "percent_change_of_axes_for_1_percent_of_volume": {"a": 0.42, "b": 0.26, "c": 0.32}}, "structure": {"cell": {"a": 3.53, "b": 4.175, "c": 8.188}, "sites": [["Mn", "2a", 0, 0, 0], ["Mn", "2b", 0, 0.5, 0.2531], ["Co", "2a", 0, 0, 0.515], ["Sn", "2b", 0, 0.5, 0.7606]], "relaxed_in": "r²SCAN", "starting_structure": "a calculated one from the Materials Project"}, "ground_state": {"method": "r²SCAN", "program": "dft", "energy_above_hull_meV_per_atom": 142, "magnetic_order": "antiferromagnetic"}, "notes_on_the_results": {"notes": ["If it's really a metal, free electrons largely hide the infrared lines.", "A separate calculation of its harmonic spectrum, by frozen waves, found no imaginary mode at its own wavevectors.", "The remaining notes are on the crystal's structure and ground state.", "The crystal's relaxation began in space group F-43m with 4 atoms in the primitive cell, and didn't keep that symmetry.", "Against the structure on which the magnetic orders were first compared, the lowest one's relaxation strains the crystal by up to 26.4% and shifts atoms by up to 0.05 Å."]}, "run_times": {"this_property": ["r²SCAN relaxation in a fixed cell, 8 runs (8 atoms, 672 k-points, spin-polarised): from 17 s to 42 s (both of those: 1 step) on 16 vCPUs (AMD EPYC), summing to 4.3 min.", "r²SCAN finite-difference Γ-point phonons with their ground state, 3 runs (8 atoms, 672 k-points, spin-polarised): 17 to 18 min each on 16 vCPUs (AMD EPYC), summing to 51 min.", "Together these used 15 vCPU-hours."]}}